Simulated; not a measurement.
{"formula": "C10H17NO5S", "space_group": "C2", "property": "band gap", "method": {"name": "HSE06, without phonons or spin–orbit coupling, but for the values that name the coupling", "program": "dft", "known_error": "In our tests on crystals of molecules or rare-gas atoms, HSE06's gap was 2 to 4.6 eV narrower than our G₀W₀'s and 3.8 narrower than one measured band gap, though 0.3 above one edge of absorption."}, "notes": ["HSE06's band edges were sought on its k-mesh, at points where the ground state's bands lie at or near their edges, and where its own levels pointed to a narrower gap. So a place that symmetry doesn't fix is usually taken from those bands, and is only rough.", "Coordinates of k are in the reciprocal axes of the conventional cell."], "values": {"band_gap_eV": 5.21, "gap_type": "direct", "valence_top_at": "near k = (0.68, 0, 0.43)", "conduction_bottom_at": "near k = (0.68, 0, 0.43)", "least_direct_gap_eV": 5.21, "band_gap_with_spin_orbit_eV": 5.21}, "structure": {"cell": {"a": 30.282, "b": 6.952, "c": 5.485, "beta": 93.91}, "sites": [["C", "4c", 0.039, 0, 0.2641], ["C", "4c", 0.1179, 0.8834, 0.267], ["C", "4c", 0.1313, 0.0707, 0.1412], ["C", "4c", 0.1432, 0.7069, 0.1929], ["C", "4c", 0.1806, 0.1026, 0.1826], ["C", "4c", 0.1981, 0.1891, 0.3972], ["C", "4c", 0.2093, 0.0347, 0.0142], ["C", "4c", 0.2279, 0.6289, 0.7206], ["C", "4c", 0.2437, 0.2024, 0.4448], ["C", "4c", 0.2452, 0.5464, 0.9373], ["H", "4c", -0.0027, 0.3987, 0.7286], ["H", "4c", 0.0055, 0.9418, 0.2494], ["H", "4c", 0.0417, 0.1212, 0.141], ["H", "4c", 0.0475, 0.0433, 0.4521], ["H", "4c", 0.0612, 0.7179, 0.2747], ["H", "4c", 0.0669, 0.8224, 0.0108], ["H", "4c", 0.1136, 0.1808, 0.8228], ["H", "4c", 0.1141, 0.1912, 0.2234], ["H", "4c", 0.1208, 0.9039, 0.4653], ["H", "4c", 0.1309, 0.5779, 0.2792], ["H", "4c", 0.14, 0.6866, -0.0047], ["H", "4c", 0.1781, 0.7225, 0.2495], ["H", "4c", 0.1761, 0.2462, 0.528], ["H", "4c", 0.1957, 0.9702, 0.8459], ["H", "4c", 0.1923, 0.6351, 0.6809], ["H", "4c", 0.2235, 0.4878, 0.0679], ["H", "4c", 0.2434, 0.7705, 0.3877], ["O", "4c", 0.0285, 0.3555, 0.7749], ["O", "4c", 0.0506, 0.471, 0.3791], ["O", "4c", 0.0531, 0.6889, 0.7206], ["O", "4c", 0.1048, 0.4185, 0.7203], ["O", "4c", 0.1166, 0.0514, 0.8912], ["N", "4c", 0.0698, 0.8466, 0.1971], ["S", "4c", 0.0613, 0.492, 0.6455]], "relaxed_in": "r²SCAN+rVV10", "starting_structure": "a measured one from the Crystallography Open Database"}, "ground_state": {"method": "r²SCAN+rVV10", "program": "dft", "energy_above_hull_meV_per_atom": 143, "band_gap_eV": 4.45, "magnetic_order": "none"}, "notes_on_the_results": {"notes": ["Spin–orbit coupling doesn't change the gap in r²SCAN on this structure, and so is taken not to change HSE06's.", "The remaining notes are on the crystal's structure and ground state.", "Its volume ends 5% smaller than in the measured structure from which it began. The calculation leaves out thermal and zero-point expansion."]}, "run_times": {"this_property": ["HSE06 single point with band energies (68 atoms, 12 k-points, bands at 6 k-points): 1.9 min on 16 vCPUs (Intel Xeon).", "r²SCAN single point, 2 runs (68 atoms): 16 s (25 k-points) and 29 s (72 k-points) on 16 vCPUs (Intel Xeon).", "r²SCAN single point with band energies, 3 runs (68 atoms, 25 k-points): from 40 s (bands at 20 k-points) to 60 s (bands at 40 k-points) on 16 vCPUs (Intel Xeon), summing to 2.4 min.", "r²SCAN+SOC single point with band energies (68 atoms, 25 k-points, with a search for the band edges over many further k-points): 4.0 min on 16 vCPUs (Intel Xeon).", "Together these used 2.4 vCPU-hours.", "Of these, the runs added for a study of the band edges with spin–orbit coupling (methods run: r²SCAN, r²SCAN+SOC) used 1.9 vCPU-hours.", "A calculation may also rest on runs that weren't added for it."]}}